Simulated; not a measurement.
{"step": "BO* → B* + O*", "face": "CsCl-type RuSi(110)", "about": "Part of a survey of atoms and small clusters of C, B, Si and P, some with N or O, which a precursor or co-reactant might leave in the thermal atomic layer deposition of RuSi on itself. The slab was cut from the crystal at rev-vdW-DF2's lattice (a = 2.931 Å), and is 6.3 Å thick, with its lowest 50% of atoms held and Ru and Si outermost. In rev-vdW-DF2 it had the lowest surface energy of 8 endings of 5 low-index faces that aren't polar, each in its smallest cell, at chemical potentials midway between those of the film's equilibria with its two neighbouring solids. In rev-vdW-DF2's tests of this slab with Cl, CO and an adatom, a finer k-mesh than the energies' moved an energy of adsorption by up to 0.03 eV (1.5%), a wider cell (where the site was the same) by 0.02 eV (1.1%), and more held layers by 0.04 eV (2.2%), where the percentages are of those energies' mean size. The film is taken to be this form of the crystal, though it may grow in another, or be amorphous.", "method": "Plane-wave PAW DFT in our DFT code. rev-vdW-DF2 made the structures and vibrations, from starts that learned potentials proposed, and r²SCAN+rVV10, optB88-vdW and RPBE are single points on those structures. optB88-vdW is close kin to rev-vdW-DF2, so their agreement shows little, and RPBE has no dispersion, so it binds large fragments too weakly. A star marks what is adsorbed. Each fragment is alone in its cell on a clean face, where a film that grows is crowded and rough. Energies are electronic, with no zero-point energy unless they say so. The slab is Ru32Si32, with its lowest 32 atoms held, in a cell of 0.97 nm² by 22.5 Å, with a dipole correction. Its k-mesh is 2×2 shifted for structures and 3×3 for energies, which are extrapolated from a Gaussian smearing of 0.2 eV. Each energy had a search for lower electronic states. rev-vdW-DF2's also tested for a magnet, and the other methods have spin only where it found one. Wavenumbers are with the slab held still, so by the reduced mass the stretch of a bond to one of its atoms is too low, by up to about half where that atom is much the lighter. Reactants and products are each at their lowest found, and apart, from runs that aren't among those timed here. Atoms count as bonded within 1.22 times the sum of their covalent radii plus 0.1 Å, and hollows of different stacking aren't told apart.", "search": "The learned potential PET-MAD began 18 scans and 40 guesses with the bonds half made, and refined the lowest, which it also tried at 24 other places. Another learned potential climbed from 32 copies of the lowest tops. DFT tried 1 of the lowest paths, and a lower one may exist. Moves between sites and conformers are taken to be faster than the step. One calculator jumped between all these structures, which is the likely cause of any warning on its trajectory's energy.", "known_errors": ["Against 15 barriers of small molecules on Ru, Rh, Ir and NiAl, derived from measurements (three are those of functionals that match molecular beams, one of them RPBE), the mean absolute error was 0.41 eV (46% of the mean size) in rev-vdW-DF2, 0.50 (55%) in r²SCAN+rVV10, 0.35 (39%) in optB88-vdW and 0.16 (18%) in RPBE. On average rev-vdW-DF2 put the 7 from the gas 0.56 eV (77%) too low, the 5 splittings on the surface 0.29 eV (31%) too low and the 3 recombinations 0.28 eV (22%) too high. In rev-vdW-DF2, 29 differences between them of over 0.2 eV (0.87 on average) were 58% off, and 86% had the right sign. So rev-vdW-DF2 missed our pass mark (0.2 eV and 25%, with differences under 50% off and 85% right in sign). RPBE met it. Trends between faces are barely tested. No measured case had a halogen, a precursor or a large ligand, or was on Mo or a silicide.", "No measured case had B, Si, P, a bare cluster or a C–C scission, and the error in an energy of formation grows with each atom.", "A random 162 steps were searched again on PET-MAD alone, about three times as hard and from another seed. In rev-vdW-DF2 its top was over 0.1 eV lower (about 14% of a typical barrier) in 24, and that much higher in 11. Only 10 of the lower ones were converged saddles that lead to the products, and those were at most 0.5 eV lower.", "As a test of the program alone, VASP made r²SCAN+rVV10 single points on the same structures for 1099 steps of smaller fragments without spin. Its barriers differed from our DFT code's by a mean 0.004 eV (0.6% of their mean size), and by at most 0.03."], "outcome": "The top is a saddle that was converged on DFT's forces, with a negative curvature along its mode. DFT relaxations from its two sides gave the structures before and after it. Those could stop at 0.05 eV/Å, so either may be a shelf and no true minimum.", "top_above_the_reactants_eV": {"rev-vdW-DF2": 2.29, "r²SCAN+rVV10": 2.27, "optB88-vdW": 2.3, "RPBE": 2.62, "range": "0.35 eV, 15% of their mean size (0.03 eV without RPBE)"}, "reaction_energy_eV": {"rev-vdW-DF2": 1.29, "r²SCAN+rVV10": 1.15, "optB88-vdW": 1.31, "RPBE": 1.69, "range": "0.54 eV, 40% of their mean size (0.16 eV without RPBE)", "signs": "agree"}, "rates": {"about": "By transition-state theory, at kT/h over the highest in free energy of the top and the two sides, with no tunnelling, diffusion or count of equivalent paths. Where two fragments meet, a constant is per site, and is to be multiplied by both coverages. The adsorbate's atoms vibrate harmonically on a rigid slab, with imaginary modes and those under 50 cm⁻¹ raised to that, which understates the entropy of what is loosely bound.", "°C": [200, 300, 400], "forward": {"rev-vdW-DF2_zero_point_change_to_the_top_eV": -0.03, "rev-vdW-DF2_prefactor_over_the_top_at_300_°C_per_s": "6.0e+11", "log10_rate_constant_per_s": {"rev-vdW-DF2": [-12.3, -8.1, -5.2], "r²SCAN+rVV10": [-12.1, -7.9, -5.0], "optB88-vdW": [-12.4, -8.2, -5.2], "RPBE": [-15.9, -11.1, -7.7], "range": [3.8, 3.2, 2.7], "range_without_RPBE": [0.3, 0.3, 0.2]}}, "backward": {"rev-vdW-DF2_zero_point_change_to_the_top_eV": -0.03, "rev-vdW-DF2_prefactor_over_the_top_at_300_°C_per_s": "7.0e+12", "log10_rate_constant_per_s": {"rev-vdW-DF2": [2.5, 4.3, 5.6], "r²SCAN+rVV10": [1.2, 3.3, 4.7], "optB88-vdW": [2.6, 4.4, 5.7], "RPBE": [3.2, 4.9, 6.1], "range": [2.0, 1.6, 1.4], "range_without_RPBE": [1.4, 1.1, 1.0]}}}, "in_rev-vdW-DF2": {"apart": {"BO*": "B to 2 Ru", "B*": "B to 3 Ru and 2 Si", "O*": "O to 2 Ru and 1 Si"}, "along_the_path": {"before": {"eV_against_the_top_on_the_structures_mesh": -2.02, "parting_B1–O2_Å": 1.29, "bonded": "B to 1 Ru and 1 Si; O to 1 Si"}, "top": {"eV_against_the_top_on_the_structures_mesh": 0.0, "parting_B1–O2_Å": 2.01, "bonded": "B to 3 Ru and 2 Si; O to 1 Ru and 1 Si"}, "after": {"eV_against_the_top_on_the_structures_mesh": -0.8, "parting_B1–O2_Å": 3.14, "bonded": "B to 3 Ru and 2 Si; O to 1 Ru and 1 Si"}}, "at_the_top": {"bonds_to_the_slab_Å": {"B1–Si(s)": [2.0, 2.1], "B1–Ru(s)": [2.13, 2.13, 2.18], "O2–Si(s)": [1.66], "O2–Ru(s)": [2.22]}, "bader_charge_e": -1.83, "bader_charges_e": {"B1": -0.56, "O2": -1.27}, "work_function_eV": {"clean": 5.14, "with_it": 5.19}, "d_band_centre_of_the_bonded_atoms_when_clean_eV": -1.43, "largest_move_of_a_slab_atom_Å": 0.86, "wavenumbers_cm-1": "302i 292 301 535 625 654", "structure_Å": "B1 0.00 0.00 -0.01; O2 -1.46 -0.70 1.18; Ru(s) -0.08 -0.20 -2.18; Si(s) 1.19 1.49 0.57; Si(s) -0.89 -1.89 0.17; Ru(s) -1.87 1.02 -0.15; Ru(s) 1.63 -1.37 -0.15"}}, "notes_on_the_results": {"doubts": ["The top moves an atom of the slab by 0.86 Å, so it doesn't simply lie on the face as that was cut."]}, "run_times": ["a search for a fragment's poses with the learned potential PET-MAD (66 atoms): 90 s on 16 vCPUs (AMD EPYC).", "a search for a step's saddles with the learned potential PET-MAD (66 atoms): 203 s on 16 vCPUs (AMD EPYC).", "rev-vdW-DF2 search for a saddle and its ends in our DFT code, with the learned potential PET-MAD choosing the steps (66 atoms): 374 s on 16 vCPUs (AMD EPYC).", "rev-vdW-DF2 relaxation of a slab in our DFT code (64 atoms): 22 s on 16 vCPUs (AMD EPYC).", "rev-vdW-DF2 single point on a slab in our DFT code, with a search for lower electronic states, 3 runs (64 to 66 atoms): 13 to 150 s each on 16 vCPUs (AMD EPYC).", "r²SCAN+rVV10 single point on a slab in our DFT code, with a search for lower electronic states, 2 runs (64 to 66 atoms): 57 to 111 s each on 16 vCPUs (AMD EPYC, Intel Xeon).", "optB88-vdW single point on a slab in our DFT code, with a search for lower electronic states, 2 runs (64 to 66 atoms): 25 to 44 s each on 16 vCPUs (AMD EPYC).", "RPBE single point on a slab in our DFT code, with a search for lower electronic states, 2 runs (64 to 66 atoms): 15 to 35 s each on 16 vCPUs (AMD EPYC, Intel Xeon).", "searches for saddles and their ends with a learned potential, and not DFT (66 atoms): 15 s on one shared H100.", "rev-vdW-DF2 force constants of an adsorbate by finite differences in our DFT code (66 atoms): 112 s on 16 vCPUs (AMD EPYC)."]}